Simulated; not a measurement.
{"formula": "La2MgGa3", "space_group": "Fmmm", "property": "magnetic ground state among collinear orders", "method": {"name": "r²SCAN", "program": "dft", "known_error": "On metals with no moment on V to Ni or in an f shell in our tests, it told rightly whether a magnet has a net moment or is an antiferromagnet in 4 of 7, gave moments to 7 of 18 that have no magnetic order, and made weak magnets' moments several times too large. Its competing phases and elements may have used any of our builds. Put on one zero, their energies agreed within 0.13 meV per atom in nine of ten, but about one magnetic run in fifty ended in another state."}, "notes": ["The moments are spins alone, and a site's is that within a sphere whose radius is about 0.4 of its atom's shortest bond.", "A label such as La1 counts that element's sites, in the structure's order.", "The polarisation is averaged over about 0.1 eV."], "caution": "Some of these results are doubtful; see the notes after them.", "structure": {"cell": {"a": 8.428, "b": 9.07, "c": 15.65}, "sites": [["La", "8f", 0.25, 0.25, 0.25], ["La", "8g", 0.2476, 0, 0], ["Mg", "8i", 0, 0, 0.3329], ["Ga", "8i", 0, 0, 0.1621], ["Ga", "16m", 0, 0.2435, 0.0808]], "relaxed_in": "r²SCAN", "starting_structure": "a calculated one from the Alexandria database"}, "values": {"magnetic_order": "ferromagnetic", "kind_of_order_is_decided_in_this_method": false, "net_moment_μB_per_formula_unit": 0.31, "magnetisation_T": 0.024, "site_moments_μB": {"La1": 0.08, "La2": 0.03}, "spin_polarisation_at_fermi_level_percent": 11, "list_of_orders": [{"order": "parallel spins", "energy_meV_per_magnetic_atom": 0}, {"order": "no moments", "energy_meV_per_magnetic_atom": 0.7}]}, "ground_state": {"method": "r²SCAN", "program": "dft", "energy_above_hull_meV_per_atom": 90}, "notes_on_the_results": {"notes": ["By their coarse meshes of k-points, the list's energies can be several meV off.", "The magnetic order is undecided, since the lowest states are too close to rank with confidence. One of them has no moments, and the values are for another. DFT often gives a metal weak moments that the real one lacks, so this one's may not be real.", "This is the lowest state found from seven collinear starts. The list's distances and energies, per magnetic atom, are from rougher runs with fewer k-points, on the structure relaxed from parallel spins. With the full k-points, and relaxed only where that promised a gain, the best other state lies 1.0 meV per magnetic atom higher. Most of the moment lies outside the spheres of the atoms that count as magnetic, so these energies aren't couplings between those atoms' spins. The atoms that count as magnetic here are half of the La."]}}